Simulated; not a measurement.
{"formula": "Sr2SeBr2F", "space_group": "Ibam", "property": "Bader charges", "method": {"name": "r²SCAN+rVV10, with Bader's analysis of the density", "program": "our DFT code", "known_error": "In our tests on over 100 crystals, our DFT code's and VASP's mean charges of an element differed by 0.01 e in the median, and by about 0.3 e at most, in perchlorates, where our DFT code's match a calculation with all the electrons."}, "notes": ["A Bader charge is not an oxidation state: in a salt it's usually smaller, and in an alloy it also counts how the atoms share the space.", "Our own script averages the atoms' charges, and gives any maximum of the density on a bond between two like atoms of a non-metal or metalloid to those atoms.", "Electrons between the atoms, as in an electride, count as an atom's unless the density has a maximum there.", "The remaining notes are on the crystal's structure and ground state.", "Without a U, r²SCAN+rVV10 can turn an insulating oxide or halide with moments into a metal.", "r²SCAN+rVV10 can give a metal moments that are too large, or that the real one lacks, and can choose the wrong order."], "caution": "The crystal's structure or ground state is in some doubt; see the notes after the results.", "values": {"mean_charges_e": {"Sr": 1.6, "Se": -0.75, "Br": -0.79, "F": -0.87}, "mean_basin_volumes_Å3": {"Sr": 18.1, "Se": 36.0, "Br": 36.4, "F": 14.3}}, "structure": {"cell": {"a": 7.809, "b": 14.389, "c": 5.67}, "sites": [["Sr", "8j", 0.1875, 0.3968, 0], ["Se", "4a", 0, 0, 0.25], ["Br", "8j", 0.1689, 0.6902, 0], ["F", "4b", 0.5, 0, 0.25]], "relaxed_in": "r²SCAN+rVV10", "starting_structure": "a calculated one from the Alexandria database"}, "ground_state": {"method": "r²SCAN+rVV10", "program": "our DFT code", "energy_above_hull_meV_per_atom": 70, "magnetic_order": "ferromagnetic", "kind_of_order_is_decided_in_this_method": false}, "notes_on_the_results": {"notes": ["The remaining notes are on the crystal's structure and ground state.", "The magnetic order is undecided, since no order with opposed spins was tried."]}, "run_times": {"this_property": ["Our DFT code, r²SCAN+rVV10 single point with Bader charges (12 atoms, 300 k-points, spin-polarised): 69 s on 16 vCPUs (Intel Xeon)."]}}